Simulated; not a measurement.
{"material": "amorphous Al₀.₇Ga₀.₃O₁.₅ on 4H-SiC", "family": "amorphous insulators on GaN and silicon carbide", "design": {"channel": "4H-SiC", "host": "Al", "guest": "Ga", "share": 0.3, "nitrogen": 0}, "what": "one periodic stack of amorphous Al₀.₇Ga₀.₃O₁.₅ and 4H-SiC(0001), with two interfaces", "formula": "Al32Ga14C120H24O81Si120", "method": "Quenched from the melt with the learned potential PET-MAD, and partly relaxed in r²SCAN with the channel's inner planes held. The barriers use this stack's line-up, HSE06 edges for the channel, and dielectric-dependent PBE0 edges for the vibrating glass. The channel is two mirrored halves, whose backs are capped with hydrogen and face each other across a gap.", "check_against_measurements": {"summary": "Barriers for holes were compared with 18 photoemission values from three groups, mostly of simple oxides on GaN. A change of insulator within one group's values was 0.63 eV off, against 1.03 eV for predicting no change, but among the metal oxides alone it was hardly better than predicting no change. Barriers for electrons failed the same check (1.6 eV off, no better than no change), and oxynitrides, the interface's own dipole and the other properties are unchecked.", "properties": {"barrier for holes": {"bar": "missed, with an error in a change of 0.63 eV, where 0.5 was allowed and predicting no change gives 1.03", "least_change_taken_as_resolved": "0.65 eV"}}, "failed": {"barrier for electrons": "an error in a change of 1.63 eV, against a bar of 0.50 and 1.60 for predicting no change"}}, "known_limit": "Against 12 measured cases on GaN and SiC, ten of this method's conduction edges were within about 0.8 eV, as often high as low. MgO's was about 3 eV too low, and that of an oxide of Al and Ti 1.5 eV too high. So a change in the barrier for electrons between insulators was no better than predicting none.", "caveats": ["By our own rule, a cell is partly crystallised if its cations' strongest Bragg peak is over half a perfect crystal's. Glassy ones have 0.15 to 0.4 of it, and some lie between.", "The hybrid's gaps of these glasses can miss those of real films by about 2 eV either way. Silica's is 9.9 eV against a measured 8.9 (Afanas'ev and Stesmans, 2000), and MgO's barriers on GaN are 2.3 eV for holes and 0.1 for electrons, against a measured 1.2 and 2.8 (Supardan and colleagues, 2019)."], "against_photoemission": "This very pair wasn't compared. In the check's Al₂O₃ on 4H-SiC, the insulator's conduction edge over the channel's valence edge is 0.82 eV below one group's measured value, and the barrier for holes is 0.71 eV above one group's measured value. This design may miss by another amount.", "quench_ps": 13.8, "partly_crystallised": false, "strongest_bragg_peak_of_the_cations": 0.205, "barriers_ev": {"electrons": -0.011, "holes": 3.085}, "r2scan_gap_at_one_k_point_ev": 2.412, "largest_force_left_ev_angstrom": 0.066, "structure_from_learned_potential": {"lattice_angstrom": [[9.228, 5.328, 0.0], [-9.228, 5.328, 0.0], [0.0, 0.0, 44.629]], "sites_fractional": [["Si", 0.9988, 0.5058, 0.6161], ["Si", 0.1726, 0.8406, 0.6159], ["Si", 0.9988, 0.0026, 0.6148], ["Si", 0.1637, 0.3397, 0.6162], ["Si", 0.3401, 0.6702, 0.6163], ["Si", 0.3324, 0.1709, 0.613], ["Si", 0.4929, 0.4963, 0.6126], ["Si", 0.6665, 0.8333, 0.6132], ["Si", 0.5004, 0.0062, 0.6132], ["Si", 0.6658, 0.3445, 0.6152], ["Si", 0.8354, 0.6691, 0.6135], ["Si", 0.8333, 0.1731, 0.6146], ["C", 0.1709, 0.6707, 0.6025], ["C", 0.3343, 0.0048, 0.5993], ["C", 0.1642, 0.171, 0.6012], ["C", 0.3308, 0.5024, 0.5999], ["C", 0.5021, 0.8379, 0.6005], ["C", 0.4985, 0.3353, 0.5991], ["C", 0.6651, 0.6657, 0.6002], ["C", 0.8318, 0.0026, 0.6004], ["C", 0.6666, 0.1745, 0.6009], ["C", 0.834, 0.5043, 0.5998], ["C", 0.0021, 0.8364, 0.6006], ["C", 0.9994, 0.3389, 0.6007], ["Si", 0.1675, 0.6671, 0.559], ["Si", 0.3332, 0.0005, 0.5575], ["Si", 0.1658, 0.1676, 0.5582], ["Si", 0.3321, 0.5002, 0.5579], ["Si", 0.5001, 0.8339, 0.5578], ["Si", 0.5, 0.3335, 0.5573], ["Si", 0.6665, 0.6663, 0.5575], ["Si", 0.833, 0.0005, 0.5579], ["Si", 0.6668, 0.1686, 0.5582], ["Si", 0.8336, 0.5005, 0.5577], ["Si", 0.0007, 0.8337, 0.5581], ["Si", 0.0001, 0.3347, 0.5583], ["C", 0.1667, 0.5, 0.5436], ["C", 0.3333, 0.8333, 0.5436], ["C", 0.1667, 1.0, 0.5436], ["C", 0.3333, 0.3333, 0.5436], ["C", 0.5, 0.6667, 0.5436], ["C", 0.5, 0.1667, 0.5436], ["C", 0.6667, 0.5, 0.5436], ["C", 0.8333, 0.8333, 0.5436], ["C", 0.6667, 1.0, 0.5436], ["C", 0.8333, 0.3333, 0.5436], ["C", 0.0, 0.6667, 0.5436], ["C", 0.0, 0.1667, 0.5436], ["Si", 0.1667, 0.5, 0.5012], ["Si", 0.3333, 0.8333, 0.5012], ["Si", 0.1667, 1.0, 0.5012], ["Si", 0.3333, 0.3333, 0.5012], ["Si", 0.5, 0.6667, 0.5012], ["Si", 0.5, 0.1667, 0.5012], ["Si", 0.6667, 0.5, 0.5012], ["Si", 0.8333, 0.8333, 0.5012], ["Si", 0.6667, 1.0, 0.5012], ["Si", 0.8333, 0.3333, 0.5012], ["Si", 0.0, 0.6667, 0.5012], ["Si", 0.0, 0.1667, 0.5012], ["C", 0.1667, 0.6667, 0.4871], ["C", 0.3333, 0.0, 0.4871], ["C", 0.1667, 0.1667, 0.4871], ["C", 0.3333, 0.5, 0.4871], ["C", 0.5, 0.8333, 0.4871], ["C", 0.5, 0.3333, 0.4871], ["C", 0.6667, 0.6667, 0.4871], ["C", 0.8333, 0.0, 0.4871], ["C", 0.6667, 0.1667, 0.4871], ["C", 0.8333, 0.5, 0.4871], ["C", 0.0, 0.8333, 0.4871], ["C", 0.0, 0.3333, 0.4871], ["Si", 0.1667, 0.6667, 0.4448], ["Si", 0.3333, 0.0, 0.4448], ["Si", 0.1667, 0.1667, 0.4448], ["Si", 0.3333, 0.5, 0.4448], ["Si", 0.5, 0.8333, 0.4448], ["Si", 0.5, 0.3333, 0.4448], ["Si", 0.6667, 0.6667, 0.4448], ["Si", 0.8333, 0.0, 0.4448], ["Si", 0.6667, 0.1667, 0.4448], ["Si", 0.8333, 0.5, 0.4448], ["Si", 0.0, 0.8333, 0.4448], ["Si", 0.0, 0.3333, 0.4448], ["C", 1.0, 0.5, 0.4308], ["C", 0.1667, 0.8333, 0.4308], ["C", 0.0, 0.0, 0.4308], ["C", 0.1667, 0.3333, 0.4308], ["C", 0.3333, 0.6667, 0.4308], ["C", 0.3333, 0.1667, 0.4308], ["C", 0.5, 0.5, 0.4308], ["C", 0.6667, 0.8333, 0.4308], ["C", 0.5, 1.0, 0.4308], ["C", 0.6667, 0.3333, 0.4308], ["C", 0.8333, 0.6667, 0.4308], ["C", 0.8333, 0.1667, 0.4308], ["Si", 1.0, 0.5, 0.3884], ["Si", 0.1667, 0.8333, 0.3884], ["Si", 0.0, 0.0, 0.3884], ["Si", 0.1667, 0.3333, 0.3884], ["Si", 0.3333, 0.6667, 0.3884], ["Si", 0.3333, 0.1667, 0.3884], ["Si", 0.5, 0.5, 0.3884], ["Si", 0.6667, 0.8333, 0.3884], ["Si", 0.5, 1.0, 0.3884], ["Si", 0.6667, 0.3333, 0.3884], ["Si", 0.8333, 0.6667, 0.3884], ["Si", 0.8333, 0.1667, 0.3884], ["C", 0.1667, 0.6667, 0.3742], ["C", 0.3333, 0.0, 0.3742], ["C", 0.1667, 0.1667, 0.3742], ["C", 0.3333, 0.5, 0.3742], ["C", 0.5, 0.8333, 0.3742], ["C", 0.5, 0.3333, 0.3742], ["C", 0.6667, 0.6667, 0.3742], ["C", 0.8333, 0.0, 0.3742], ["C", 0.6667, 0.1667, 0.3742], ["C", 0.8333, 0.5, 0.3742], ["C", 0.0, 0.8333, 0.3742], ["C", 0.0, 0.3333, 0.3742], ["H", 0.1667, 0.6667, 0.3503], ["H", 0.3333, 0.0, 0.3503], ["H", 0.1667, 0.1667, 0.3503], ["H", 0.3333, 0.5, 0.3503], ["H", 0.5, 0.8333, 0.3503], ["H", 0.5, 0.3333, 0.3503], ["H", 0.6667, 0.6667, 0.3503], ["H", 0.8333, 0.0, 0.3503], ["H", 0.6667, 0.1667, 0.3503], ["H", 0.8333, 0.5, 0.3503], ["H", 0.0, 0.8333, 0.3503], ["H", 0.0, 0.3333, 0.3503], ["Si", 0.0014, 0.5036, 0.0002], ["Si", 0.1683, 0.8332, 0.9996], ["Si", 0.9978, 0.0031, 0.998], ["Si", 0.1725, 0.3382, 0.9976], ["Si", 0.3353, 0.666, 0.0015], ["Si", 0.3411, 0.1653, 0.9973], ["Si", 0.5013, 0.4983, 0.0007], ["Si", 0.6636, 0.838, 0.0002], ["Si", 0.4973, 0.9977, 0.0009], ["Si", 0.6695, 0.3366, 0.0002], ["Si", 0.8336, 0.6695, 0.9992], ["Si", 0.8337, 0.1686, 0.0006], ["C", 0.167, 0.6664, 0.0142], ["C", 0.3324, 0.9996, 0.0143], ["C", 0.1709, 0.1684, 0.0111], ["C", 0.3355, 0.4996, 0.0147], ["C", 0.4992, 0.8338, 0.0154], ["C", 0.5024, 0.3329, 0.0139], ["C", 0.6664, 0.6699, 0.0131], ["C", 0.8322, 0.0018, 0.0142], ["C", 0.6666, 0.1682, 0.0138], ["C", 0.8348, 0.5027, 0.0142], ["C", 0.0009, 0.8363, 0.0129], ["C", 0.0027, 0.3357, 0.0129], ["Si", 0.1664, 0.6665, 0.0565], ["Si", 0.3327, 0.0001, 0.0563], ["Si", 0.1678, 0.1669, 0.0549], ["Si", 0.3335, 0.4994, 0.0565], ["Si", 0.5, 0.8334, 0.057], ["Si", 0.5, 0.3327, 0.0563], ["Si", 0.6667, 0.6675, 0.056], ["Si", 0.8331, 0.0002, 0.0564], ["Si", 0.6666, 0.167, 0.0564], ["Si", 0.8336, 0.5006, 0.0564], ["Si", 0.0003, 0.8343, 0.0557], ["Si", 0.0009, 0.3338, 0.0559], ["C", 0.1667, 0.5, 0.0704], ["C", 0.3333, 0.8333, 0.0704], ["C", 0.1667, 1.0, 0.0704], ["C", 0.3333, 0.3333, 0.0704], ["C", 0.5, 0.6667, 0.0704], ["C", 0.5, 0.1667, 0.0704], ["C", 0.6667, 0.5, 0.0704], ["C", 0.8333, 0.8333, 0.0704], ["C", 0.6667, 1.0, 0.0704], ["C", 0.8333, 0.3333, 0.0704], ["C", 0.0, 0.6667, 0.0704], ["C", 0.0, 0.1667, 0.0704], ["Si", 0.1667, 0.5, 0.1128], ["Si", 0.3333, 0.8333, 0.1128], ["Si", 0.1667, 1.0, 0.1128], ["Si", 0.3333, 0.3333, 0.1128], ["Si", 0.5, 0.6667, 0.1128], ["Si", 0.5, 0.1667, 0.1128], ["Si", 0.6667, 0.5, 0.1128], ["Si", 0.8333, 0.8333, 0.1128], ["Si", 0.6667, 1.0, 0.1128], ["Si", 0.8333, 0.3333, 0.1128], ["Si", 0.0, 0.6667, 0.1128], ["Si", 0.0, 0.1667, 0.1128], ["C", 0.1667, 0.6667, 0.127], ["C", 0.3333, 0.0, 0.127], ["C", 0.1667, 0.1667, 0.127], ["C", 0.3333, 0.5, 0.127], ["C", 0.5, 0.8333, 0.127], ["C", 0.5, 0.3333, 0.127], ["C", 0.6667, 0.6667, 0.127], ["C", 0.8333, 0.0, 0.127], ["C", 0.6667, 0.1667, 0.127], ["C", 0.8333, 0.5, 0.127], ["C", 0.0, 0.8333, 0.127], ["C", 0.0, 0.3333, 0.127], ["Si", 0.1667, 0.6667, 0.1693], ["Si", 0.3333, 0.0, 0.1693], ["Si", 0.1667, 0.1667, 0.1693], ["Si", 0.3333, 0.5, 0.1693], ["Si", 0.5, 0.8333, 0.1693], ["Si", 0.5, 0.3333, 0.1693], ["Si", 0.6667, 0.6667, 0.1693], ["Si", 0.8333, 0.0, 0.1693], ["Si", 0.6667, 0.1667, 0.1693], ["Si", 0.8333, 0.5, 0.1693], ["Si", 0.0, 0.8333, 0.1693], ["Si", 0.0, 0.3333, 0.1693], ["C", 1.0, 0.5, 0.1832], ["C", 0.1667, 0.8333, 0.1832], ["C", 0.0, 0.0, 0.1832], ["C", 0.1667, 0.3333, 0.1832], ["C", 0.3333, 0.6667, 0.1832], ["C", 0.3333, 0.1667, 0.1832], ["C", 0.5, 0.5, 0.1832], ["C", 0.6667, 0.8333, 0.1832], ["C", 0.5, 1.0, 0.1832], ["C", 0.6667, 0.3333, 0.1832], ["C", 0.8333, 0.6667, 0.1832], ["C", 0.8333, 0.1667, 0.1832], ["Si", 1.0, 0.5, 0.2257], ["Si", 0.1667, 0.8333, 0.2257], ["Si", 0.0, 0.0, 0.2257], ["Si", 0.1667, 0.3333, 0.2257], ["Si", 0.3333, 0.6667, 0.2257], ["Si", 0.3333, 0.1667, 0.2257], ["Si", 0.5, 0.5, 0.2257], ["Si", 0.6667, 0.8333, 0.2257], ["Si", 0.5, 1.0, 0.2257], ["Si", 0.6667, 0.3333, 0.2257], ["Si", 0.8333, 0.6667, 0.2257], ["Si", 0.8333, 0.1667, 0.2257], ["C", 0.1667, 0.6667, 0.2398], ["C", 0.3333, 0.0, 0.2398], ["C", 0.1667, 0.1667, 0.2398], ["C", 0.3333, 0.5, 0.2398], ["C", 0.5, 0.8333, 0.2398], ["C", 0.5, 0.3333, 0.2398], ["C", 0.6667, 0.6667, 0.2398], ["C", 0.8333, 0.0, 0.2398], ["C", 0.6667, 0.1667, 0.2398], ["C", 0.8333, 0.5, 0.2398], ["C", 0.0, 0.8333, 0.2398], ["C", 0.0, 0.3333, 0.2398], ["H", 0.1667, 0.6667, 0.2638], ["H", 0.3333, 0.0, 0.2638], ["H", 0.1667, 0.1667, 0.2638], ["H", 0.3333, 0.5, 0.2638], ["H", 0.5, 0.8333, 0.2638], ["H", 0.5, 0.3333, 0.2638], ["H", 0.6667, 0.6667, 0.2638], ["H", 0.8333, 0.0, 0.2638], ["H", 0.6667, 0.1667, 0.2638], ["H", 0.8333, 0.5, 0.2638], ["H", 0.0, 0.8333, 0.2638], ["H", 0.0, 0.3333, 0.2638], ["Al", 0.4715, 0.1037, 0.7266], ["O", 0.883, 0.2423, 0.7983], ["Al", 0.5586, 0.1554, 0.8752], ["O", 0.3773, 0.3493, 0.9144], ["O", 0.1791, 0.5418, 0.7807], ["O", 0.8028, 0.3566, 0.6973], ["Al", 0.7691, 0.3766, 0.7351], ["Al", 0.509, 0.5275, 0.8217], ["O", 0.1211, 0.2113, 0.7598], ["O", 0.4871, 0.9797, 0.9648], ["O", 0.8314, 0.1744, 0.9631], ["O", 0.6739, 0.4602, 0.7514], ["O", 0.4049, 0.9334, 0.7047], ["O", 0.1784, 0.8398, 0.8594], ["O", 0.5567, 0.1755, 0.804], ["Al", 0.315, 0.839, 0.8862], ["O", 0.0686, 0.3459, 0.876], ["O", 0.1551, 0.3067, 0.8214], ["Ga", 0.3788, 0.0455, 0.8251], ["O", 0.1813, 0.6581, 0.9064], ["O", 0.2637, 0.9651, 0.9073], ["Al", 0.5374, 0.2884, 0.7732], ["O", 0.9865, 0.2403, 0.7106], ["O", 0.3803, 0.6792, 0.6524], ["O", 0.5387, 0.1957, 0.9131], ["O", 0.6389, 0.9534, 0.8133], ["O", 0.216, 0.0627, 0.8069], ["Al", 0.5113, 0.6409, 0.6724], ["Ga", 0.3574, 0.7176, 0.7876], ["Al", 0.4797, 0.798, 0.9412], ["O", 0.3371, 0.705, 0.8621], ["Al", 0.0523, 0.9186, 0.79], ["O", 0.8883, 0.0946, 0.8569], ["O", 0.666, 0.382, 0.6513], ["Ga", 0.1611, 0.5433, 0.8741], ["Al", 0.5084, 0.8199, 0.8429], ["O", 0.8604, 0.3545, 0.9085], ["O", 0.1593, 0.3535, 0.6522], ["Al", 0.5395, 0.9267, 0.6791], ["O", 0.4543, 0.9017, 0.9142], ["O", 0.4424, 0.8035, 0.7537], ["O", 0.3422, 0.1787, 0.6498], ["Al", 0.3548, 0.2802, 0.8772], ["Ga", 0.2036, 0.1273, 0.73], ["O", 0.6741, 0.7481, 0.7534], ["O", 0.4927, 0.0051, 0.6503], ["O", 0.4356, 0.4618, 0.8592], ["O", 0.7274, 0.2142, 0.8563], ["O", 0.6674, 0.8104, 0.6515], ["O", 0.836, 0.6739, 0.6518], ["O", 0.9887, 0.5016, 0.9621], ["O", 0.0696, 0.5452, 0.8366], ["O", 0.4457, 0.6331, 0.9187], ["Al", 0.8655, 0.2291, 0.8838], ["O", 0.473, 0.4819, 0.6497], ["O", 0.4651, 0.6704, 0.8136], ["O", 0.4679, 0.1902, 0.6942], ["O", 0.6547, 0.8602, 0.9627], ["Ga", 0.0538, 0.805, 0.7203], ["O", 0.6589, 0.5434, 0.91], ["O", 0.6844, 0.344, 0.9623], ["Al", 0.9434, 0.2083, 0.7526], ["O", 0.9788, 0.5141, 0.6521], ["Ga", 0.5486, 0.6096, 0.8881], ["Ga", 0.7278, 0.8892, 0.7846], ["Ga", 0.0541, 0.4055, 0.8093], ["O", 0.6929, 0.6145, 0.8261], ["O", 0.699, 0.0338, 0.6999], ["Al", 0.8329, 0.5083, 0.6722], ["O", 0.8757, 0.6264, 0.7111], ["Ga", 0.0925, 0.9112, 0.8861], ["O", 0.3474, 0.6642, 0.9652], ["O", 0.8003, 0.8222, 0.7047], ["O", 0.804, 0.072, 0.9077], ["O", 0.9185, 0.8608, 0.8647], ["O", 0.1649, 0.722, 0.7315], ["O", 0.3781, 0.1632, 0.9612], ["O", 0.0023, 0.7559, 0.8107], ["O", 0.1775, 0.8257, 0.9633], ["O", 0.1764, 0.9838, 0.7014], ["O", 0.7953, 0.8475, 0.9169], ["Al", 0.7046, 0.6255, 0.7277], ["O", 0.5689, 0.5377, 0.6986], ["Al", 0.699, 0.8895, 0.7243], ["Ga", 0.1047, 0.5339, 0.742], ["O", 0.8891, 0.9083, 0.804], ["Al", 0.822, 0.9972, 0.9421], ["Al", 0.8049, 0.9338, 0.8811], ["O", 0.8316, 0.1766, 0.6505], ["Al", 0.8567, 0.7653, 0.8304], ["O", 0.979, 0.9864, 0.6511], ["Al", 0.7086, 0.1492, 0.8175], ["Al", 0.834, 0.2102, 0.6878], ["Al", 0.0735, 0.2053, 0.8549], ["Al", 0.4047, 0.0342, 0.9353], ["O", 0.516, 0.77, 0.7007], ["O", 0.4701, 0.9757, 0.8565], ["O", 0.06, 0.9239, 0.7516], ["O", 0.3714, 0.1569, 0.7522], ["Al", 0.8396, 0.8339, 0.667], ["O", 0.4378, 0.1984, 0.8566], ["O", 0.4415, 0.3732, 0.7953], ["Ga", 0.2421, 0.2435, 0.7934], ["O", 0.1966, 0.8671, 0.6516], ["O", 0.1715, 0.1391, 0.8731], ["Ga", 0.1701, 0.3623, 0.6926], ["Ga", 0.0767, 0.6779, 0.9366], ["Al", 0.1365, 0.7317, 0.8278], ["Al", 0.3514, 0.4699, 0.9408], ["O", 0.2361, 0.5413, 0.7136], ["O", 0.1921, 0.3629, 0.9614], ["Al", 0.4552, 0.3398, 0.6783], ["O", 0.4962, 0.4799, 0.9638], ["O", 0.9285, 0.3809, 0.7502], ["Al", 0.3469, 0.7484, 0.72], ["O", 0.9696, 0.0072, 0.9624], ["O", 0.9807, 0.7414, 0.9119], ["O", 0.7976, 0.0276, 0.7534], ["O", 0.6287, 0.7941, 0.8674], ["O", 0.6288, 0.2059, 0.7477], ["Al", 0.8373, 0.3328, 0.9456], ["Ga", 0.5432, 0.3581, 0.9343], ["Al", 0.8111, 0.6974, 0.9261], ["O", 0.8289, 0.6632, 0.9633], ["O", 0.3001, 0.8372, 0.8076], ["O", 0.2883, 0.2901, 0.7028], ["Al", 0.3193, 0.0238, 0.673]]}, "structure_after_r2scan": {"lattice_angstrom": [[9.228, 5.328, 0.0], [-9.228, 5.328, 0.0], [0.0, 0.0, 44.629]], "sites_fractional": [["Si", 0.9977, 0.5017, 0.616], ["Si", 0.1711, 0.8369, 0.6153], ["Si", 0.9986, 0.9996, 0.6146], ["Si", 0.1639, 0.337, 0.6156], ["Si", 0.3414, 0.6705, 0.6164], ["Si", 0.3327, 0.1671, 0.6129], ["Si", 0.4927, 0.4935, 0.6124], ["Si", 0.6669, 0.8305, 0.6129], ["Si", 0.4999, 0.0032, 0.6131], ["Si", 0.6646, 0.3405, 0.6152], ["Si", 0.835, 0.6659, 0.6134], ["Si", 0.8329, 0.1691, 0.6139], ["C", 0.1701, 0.6674, 0.6026], ["C", 0.3339, 0.0017, 0.5991], ["C", 0.1649, 0.1685, 0.6013], ["C", 0.3314, 0.5018, 0.6002], ["C", 0.5029, 0.8362, 0.6003], ["C", 0.4982, 0.3327, 0.5991], ["C", 0.6648, 0.663, 0.6002], ["C", 0.8319, 0.9997, 0.6002], ["C", 0.666, 0.1717, 0.601], ["C", 0.833, 0.5009, 0.5999], ["C", 0.0015, 0.8337, 0.6004], ["C", 0.9991, 0.336, 0.6005], ["Si", 0.1675, 0.6663, 0.5589], ["Si", 0.3332, 0.0001, 0.5574], ["Si", 0.1658, 0.1669, 0.5582], ["Si", 0.3322, 0.5004, 0.5579], ["Si", 0.5004, 0.8337, 0.5577], ["Si", 0.5, 0.333, 0.5572], ["Si", 0.6664, 0.6658, 0.5575], ["Si", 0.8329, 0.9998, 0.5578], ["Si", 0.6665, 0.1682, 0.5581], ["Si", 0.8333, 0.4998, 0.5578], ["Si", 0.0006, 0.8332, 0.558], ["Si", 0.0001, 0.3343, 0.5582], ["C", 0.1667, 0.5, 0.5436], ["C", 0.3333, 0.8333, 0.5436], ["C", 0.1667, 1.0, 0.5436], ["C", 0.3333, 0.3333, 0.5436], ["C", 0.5, 0.6667, 0.5436], ["C", 0.5, 0.1667, 0.5436], ["C", 0.6667, 0.5, 0.5436], ["C", 0.8333, 0.8333, 0.5436], ["C", 0.6667, 1.0, 0.5436], ["C", 0.8333, 0.3333, 0.5436], ["C", 0.0, 0.6667, 0.5436], ["C", 0.0, 0.1667, 0.5436], ["Si", 0.1667, 0.5, 0.5012], ["Si", 0.3333, 0.8333, 0.5012], ["Si", 0.1667, 1.0, 0.5012], ["Si", 0.3333, 0.3333, 0.5012], ["Si", 0.5, 0.6667, 0.5012], ["Si", 0.5, 0.1667, 0.5012], ["Si", 0.6667, 0.5, 0.5012], ["Si", 0.8333, 0.8333, 0.5012], ["Si", 0.6667, 1.0, 0.5012], ["Si", 0.8333, 0.3333, 0.5012], ["Si", 0.0, 0.6667, 0.5012], ["Si", 0.0, 0.1667, 0.5012], ["C", 0.1667, 0.6667, 0.4871], ["C", 0.3333, 0.0, 0.4871], ["C", 0.1667, 0.1667, 0.4871], ["C", 0.3333, 0.5, 0.4871], ["C", 0.5, 0.8333, 0.4871], ["C", 0.5, 0.3333, 0.4871], ["C", 0.6667, 0.6667, 0.4871], ["C", 0.8333, 0.0, 0.4871], ["C", 0.6667, 0.1667, 0.4871], ["C", 0.8333, 0.5, 0.4871], ["C", 0.0, 0.8333, 0.4871], ["C", 0.0, 0.3333, 0.4871], ["Si", 0.1667, 0.6667, 0.4448], ["Si", 0.3333, 0.0, 0.4448], ["Si", 0.1667, 0.1667, 0.4448], ["Si", 0.3333, 0.5, 0.4448], ["Si", 0.5, 0.8333, 0.4448], ["Si", 0.5, 0.3333, 0.4448], ["Si", 0.6667, 0.6667, 0.4448], ["Si", 0.8333, 0.0, 0.4448], ["Si", 0.6667, 0.1667, 0.4448], ["Si", 0.8333, 0.5, 0.4448], ["Si", 0.0, 0.8333, 0.4448], ["Si", 0.0, 0.3333, 0.4448], ["C", 1.0, 0.5, 0.4308], ["C", 0.1667, 0.8333, 0.4308], ["C", 0.0, 0.0, 0.4308], ["C", 0.1667, 0.3333, 0.4308], ["C", 0.3333, 0.6667, 0.4308], ["C", 0.3333, 0.1667, 0.4308], ["C", 0.5, 0.5, 0.4308], ["C", 0.6667, 0.8333, 0.4308], ["C", 0.5, 1.0, 0.4308], ["C", 0.6667, 0.3333, 0.4308], ["C", 0.8333, 0.6667, 0.4308], ["C", 0.8333, 0.1667, 0.4308], ["Si", 1.0, 0.5, 0.3884], ["Si", 0.1667, 0.8333, 0.3884], ["Si", 0.0, 0.0, 0.3884], ["Si", 0.1667, 0.3333, 0.3884], ["Si", 0.3333, 0.6667, 0.3884], ["Si", 0.3333, 0.1667, 0.3884], ["Si", 0.5, 0.5, 0.3884], ["Si", 0.6667, 0.8333, 0.3884], ["Si", 0.5, 1.0, 0.3884], ["Si", 0.6667, 0.3333, 0.3884], ["Si", 0.8333, 0.6667, 0.3884], ["Si", 0.8333, 0.1667, 0.3884], ["C", 0.1667, 0.6667, 0.3742], ["C", 0.3333, 0.0, 0.3742], ["C", 0.1667, 0.1667, 0.3742], ["C", 0.3333, 0.5, 0.3742], ["C", 0.5, 0.8333, 0.3742], ["C", 0.5, 0.3333, 0.3742], ["C", 0.6667, 0.6667, 0.3742], ["C", 0.8333, 0.0, 0.3742], ["C", 0.6667, 0.1667, 0.3742], ["C", 0.8333, 0.5, 0.3742], ["C", 0.0, 0.8333, 0.3742], ["C", 0.0, 0.3333, 0.3742], ["H", 0.1667, 0.6667, 0.3503], ["H", 0.3333, 0.0, 0.3503], ["H", 0.1667, 0.1667, 0.3503], ["H", 0.3333, 0.5, 0.3503], ["H", 0.5, 0.8333, 0.3503], ["H", 0.5, 0.3333, 0.3503], ["H", 0.6667, 0.6667, 0.3503], ["H", 0.8333, 0.0, 0.3503], ["H", 0.6667, 0.1667, 0.3503], ["H", 0.8333, 0.5, 0.3503], ["H", 0.0, 0.8333, 0.3503], ["H", 0.0, 0.3333, 0.3503], ["Si", 0.9999, 0.5002, 0.0003], ["Si", 0.1674, 0.8305, 0.9995], ["Si", 0.9971, 0.0002, 0.998], ["Si", 0.1708, 0.3352, 0.9977], ["Si", 0.3346, 0.6635, 0.0015], ["Si", 0.3395, 0.1626, 0.9976], ["Si", 0.4999, 0.4951, 0.0008], ["Si", 0.6628, 0.8347, 0.0004], ["Si", 0.4967, 0.9949, 0.0009], ["Si", 0.6687, 0.3335, 0.0004], ["Si", 0.8328, 0.6662, 0.9993], ["Si", 0.8328, 0.1653, 0.0006], ["C", 0.1663, 0.6639, 0.014], ["C", 0.3317, 0.997, 0.0141], ["C", 0.1697, 0.1659, 0.0111], ["C", 0.3345, 0.4973, 0.0146], ["C", 0.4986, 0.8314, 0.0154], ["C", 0.5017, 0.3303, 0.0139], ["C", 0.6656, 0.6669, 0.013], ["C", 0.8316, 0.9991, 0.0142], ["C", 0.6657, 0.1653, 0.0138], ["C", 0.8339, 0.5002, 0.0142], ["C", 0.0004, 0.8338, 0.0127], ["C", 0.0016, 0.333, 0.0129], ["Si", 0.1662, 0.666, 0.0564], ["Si", 0.3324, 0.9996, 0.0562], ["Si", 0.1676, 0.1664, 0.055], ["Si", 0.3334, 0.4991, 0.0565], ["Si", 0.4999, 0.833, 0.057], ["Si", 0.5, 0.3322, 0.0563], ["Si", 0.6664, 0.667, 0.056], ["Si", 0.8329, 0.9997, 0.0564], ["Si", 0.6663, 0.1664, 0.0563], ["Si", 0.8334, 0.5001, 0.0564], ["Si", 0.0003, 0.8338, 0.0556], ["Si", 0.0007, 0.3334, 0.0559], ["C", 0.1667, 0.5, 0.0704], ["C", 0.3333, 0.8333, 0.0704], ["C", 0.1667, 1.0, 0.0704], ["C", 0.3333, 0.3333, 0.0704], ["C", 0.5, 0.6667, 0.0704], ["C", 0.5, 0.1667, 0.0704], ["C", 0.6667, 0.5, 0.0704], ["C", 0.8333, 0.8333, 0.0704], ["C", 0.6667, 1.0, 0.0704], ["C", 0.8333, 0.3333, 0.0704], ["C", 0.0, 0.6667, 0.0704], ["C", 0.0, 0.1667, 0.0704], ["Si", 0.1667, 0.5, 0.1128], ["Si", 0.3333, 0.8333, 0.1128], ["Si", 0.1667, 1.0, 0.1128], ["Si", 0.3333, 0.3333, 0.1128], ["Si", 0.5, 0.6667, 0.1128], ["Si", 0.5, 0.1667, 0.1128], ["Si", 0.6667, 0.5, 0.1128], ["Si", 0.8333, 0.8333, 0.1128], ["Si", 0.6667, 1.0, 0.1128], ["Si", 0.8333, 0.3333, 0.1128], ["Si", 0.0, 0.6667, 0.1128], ["Si", 0.0, 0.1667, 0.1128], ["C", 0.1667, 0.6667, 0.127], ["C", 0.3333, 0.0, 0.127], ["C", 0.1667, 0.1667, 0.127], ["C", 0.3333, 0.5, 0.127], ["C", 0.5, 0.8333, 0.127], ["C", 0.5, 0.3333, 0.127], ["C", 0.6667, 0.6667, 0.127], ["C", 0.8333, 0.0, 0.127], ["C", 0.6667, 0.1667, 0.127], ["C", 0.8333, 0.5, 0.127], ["C", 0.0, 0.8333, 0.127], ["C", 0.0, 0.3333, 0.127], ["Si", 0.1667, 0.6667, 0.1693], ["Si", 0.3333, 0.0, 0.1693], ["Si", 0.1667, 0.1667, 0.1693], ["Si", 0.3333, 0.5, 0.1693], ["Si", 0.5, 0.8333, 0.1693], ["Si", 0.5, 0.3333, 0.1693], ["Si", 0.6667, 0.6667, 0.1693], ["Si", 0.8333, 0.0, 0.1693], ["Si", 0.6667, 0.1667, 0.1693], ["Si", 0.8333, 0.5, 0.1693], ["Si", 0.0, 0.8333, 0.1693], ["Si", 0.0, 0.3333, 0.1693], ["C", 1.0, 0.5, 0.1832], ["C", 0.1667, 0.8333, 0.1832], ["C", 0.0, 0.0, 0.1832], ["C", 0.1667, 0.3333, 0.1832], ["C", 0.3333, 0.6667, 0.1832], ["C", 0.3333, 0.1667, 0.1832], ["C", 0.5, 0.5, 0.1832], ["C", 0.6667, 0.8333, 0.1832], ["C", 0.5, 1.0, 0.1832], ["C", 0.6667, 0.3333, 0.1832], ["C", 0.8333, 0.6667, 0.1832], ["C", 0.8333, 0.1667, 0.1832], ["Si", 1.0, 0.5, 0.2257], ["Si", 0.1667, 0.8333, 0.2257], ["Si", 0.0, 0.0, 0.2257], ["Si", 0.1667, 0.3333, 0.2257], ["Si", 0.3333, 0.6667, 0.2257], ["Si", 0.3333, 0.1667, 0.2257], ["Si", 0.5, 0.5, 0.2257], ["Si", 0.6667, 0.8333, 0.2257], ["Si", 0.5, 1.0, 0.2257], ["Si", 0.6667, 0.3333, 0.2257], ["Si", 0.8333, 0.6667, 0.2257], ["Si", 0.8333, 0.1667, 0.2257], ["C", 0.1667, 0.6667, 0.2398], ["C", 0.3333, 0.0, 0.2398], ["C", 0.1667, 0.1667, 0.2398], ["C", 0.3333, 0.5, 0.2398], ["C", 0.5, 0.8333, 0.2398], ["C", 0.5, 0.3333, 0.2398], ["C", 0.6667, 0.6667, 0.2398], ["C", 0.8333, 0.0, 0.2398], ["C", 0.6667, 0.1667, 0.2398], ["C", 0.8333, 0.5, 0.2398], ["C", 0.0, 0.8333, 0.2398], ["C", 0.0, 0.3333, 0.2398], ["H", 0.1667, 0.6667, 0.2638], ["H", 0.3333, 0.0, 0.2638], ["H", 0.1667, 0.1667, 0.2638], ["H", 0.3333, 0.5, 0.2638], ["H", 0.5, 0.8333, 0.2638], ["H", 0.5, 0.3333, 0.2638], ["H", 0.6667, 0.6667, 0.2638], ["H", 0.8333, 0.0, 0.2638], ["H", 0.6667, 0.1667, 0.2638], ["H", 0.8333, 0.5, 0.2638], ["H", 0.0, 0.8333, 0.2638], ["H", 0.0, 0.3333, 0.2638], ["Al", 0.4696, 0.0787, 0.7258], ["O", 0.8665, 0.2369, 0.8025], ["Al", 0.5466, 0.1344, 0.8763], ["O", 0.3709, 0.3389, 0.9144], ["O", 0.1702, 0.5218, 0.7813], ["O", 0.7994, 0.3379, 0.6974], ["Al", 0.7656, 0.3467, 0.7357], ["Al", 0.5023, 0.5083, 0.8215], ["O", 0.1214, 0.1919, 0.758], ["O", 0.485, 0.974, 0.9647], ["O", 0.8305, 0.1695, 0.9631], ["O", 0.6763, 0.4377, 0.7513], ["O", 0.3996, 0.9084, 0.7036], ["O", 0.1759, 0.8286, 0.8588], ["O", 0.546, 0.1552, 0.8045], ["Al", 0.31, 0.8233, 0.8863], ["O", 0.0612, 0.3297, 0.8752], ["O", 0.1431, 0.284, 0.8203], ["Ga", 0.3689, 0.0256, 0.8256], ["O", 0.1752, 0.6457, 0.9064], ["O", 0.2583, 0.9507, 0.9072], ["Al", 0.5328, 0.2657, 0.7731], ["O", 0.9827, 0.2135, 0.7072], ["O", 0.3916, 0.69, 0.6531], ["O", 0.5296, 0.1827, 0.9136], ["O", 0.6317, 0.935, 0.8133], ["O", 0.2083, 0.0439, 0.8064], ["Al", 0.5162, 0.6269, 0.673], ["Ga", 0.3494, 0.6973, 0.7879], ["Al", 0.4792, 0.7905, 0.9413], ["O", 0.3315, 0.6878, 0.8626], ["Al", 0.0458, 0.8984, 0.7895], ["O", 0.8801, 0.0769, 0.8571], ["O", 0.6607, 0.3738, 0.6519], ["Ga", 0.1541, 0.5276, 0.8747], ["Al", 0.5022, 0.8012, 0.8429], ["O", 0.8599, 0.3441, 0.9085], ["O", 0.1622, 0.3528, 0.6515], ["Al", 0.5262, 0.8913, 0.676], ["O", 0.4498, 0.8906, 0.9141], ["O", 0.4368, 0.7824, 0.7541], ["O", 0.347, 0.1706, 0.6496], ["Al", 0.3479, 0.2637, 0.8777], ["Ga", 0.2109, 0.1146, 0.7287], ["O", 0.673, 0.7303, 0.753], ["O", 0.4893, 0.9957, 0.6503], ["O", 0.4299, 0.4438, 0.859], ["O", 0.7148, 0.1938, 0.8582], ["O", 0.6669, 0.8051, 0.6516], ["O", 0.8346, 0.6678, 0.6515], ["O", 0.9862, 0.4957, 0.9622], ["O", 0.0656, 0.5316, 0.8372], ["O", 0.4427, 0.6233, 0.9187], ["Al", 0.8583, 0.2144, 0.8842], ["O", 0.4712, 0.4744, 0.6495], ["O", 0.4563, 0.6502, 0.8139], ["O", 0.4688, 0.1722, 0.6943], ["O", 0.6535, 0.8544, 0.9627], ["Ga", 0.0556, 0.7883, 0.7198], ["O", 0.6539, 0.5305, 0.9102], ["O", 0.6829, 0.3381, 0.9624], ["Al", 0.9496, 0.183, 0.7473], ["O", 0.9753, 0.5054, 0.652], ["Ga", 0.5415, 0.5927, 0.8882], ["Ga", 0.7225, 0.8736, 0.7842], ["Ga", 0.0426, 0.388, 0.8101], ["O", 0.6862, 0.5983, 0.8255], ["O", 0.688, 0.0092, 0.6981], ["Al", 0.8314, 0.4967, 0.673], ["O", 0.8762, 0.613, 0.7102], ["Ga", 0.087, 0.8968, 0.8859], ["O", 0.3465, 0.6596, 0.9651], ["O", 0.7977, 0.8068, 0.7042], ["O", 0.7987, 0.0586, 0.908], ["O", 0.9124, 0.8448, 0.8644], ["O", 0.1601, 0.6982, 0.7312], ["O", 0.3759, 0.1588, 0.9613], ["O", 0.9952, 0.7374, 0.8108], ["O", 0.1781, 0.8231, 0.9629], ["O", 0.1795, 0.9677, 0.7012], ["O", 0.7948, 0.8369, 0.9172], ["Al", 0.7073, 0.6085, 0.7277], ["O", 0.574, 0.5197, 0.6982], ["Al", 0.6927, 0.8695, 0.7236], ["Ga", 0.1014, 0.5108, 0.7422], ["O", 0.8834, 0.8906, 0.8033], ["Al", 0.8209, 0.9882, 0.9423], ["Al", 0.7995, 0.9183, 0.8814], ["O", 0.8296, 0.1675, 0.6496], ["Al", 0.85, 0.7486, 0.8302], ["O", 0.9789, 0.9814, 0.6508], ["Al", 0.6968, 0.131, 0.8193], ["Al", 0.8235, 0.1872, 0.6868], ["Al", 0.0646, 0.1874, 0.8544], ["Al", 0.396, 0.0215, 0.9359], ["O", 0.5132, 0.7461, 0.7017], ["O", 0.4627, 0.9569, 0.8566], ["O", 0.0552, 0.9002, 0.7513], ["O", 0.3709, 0.1361, 0.7514], ["Al", 0.8412, 0.8281, 0.6668], ["O", 0.4269, 0.1776, 0.8572], ["O", 0.435, 0.3541, 0.7947], ["Ga", 0.2358, 0.2247, 0.7931], ["O", 0.1946, 0.8588, 0.651], ["O", 0.164, 0.1241, 0.8733], ["Ga", 0.1702, 0.3439, 0.6913], ["Ga", 0.0751, 0.6707, 0.9371], ["Al", 0.1304, 0.7155, 0.8279], ["Al", 0.3474, 0.4618, 0.941], ["O", 0.2327, 0.5188, 0.7137], ["O", 0.1885, 0.3573, 0.9615], ["Al", 0.4656, 0.3269, 0.677], ["O", 0.4915, 0.4722, 0.9639], ["O", 0.9282, 0.3481, 0.7492], ["Al", 0.3436, 0.727, 0.7201], ["O", 0.9697, 0.0027, 0.9624], ["O", 0.9758, 0.7274, 0.9117], ["O", 0.7962, 0.0102, 0.7523], ["O", 0.6235, 0.7777, 0.8676], ["O", 0.6237, 0.179, 0.7478], ["Al", 0.8354, 0.3263, 0.9457], ["Ga", 0.5329, 0.3427, 0.9357], ["Al", 0.8065, 0.6844, 0.9261], ["O", 0.828, 0.6568, 0.9634], ["O", 0.2932, 0.8183, 0.8075], ["O", 0.292, 0.2763, 0.7017], ["Al", 0.3238, 0.0113, 0.672]]}, "definitions": "The barrier for holes is the channel's valence edge less the insulator's, and that for electrons is the insulator's conduction edge less the channel's. By our own rule, the glass's valence edge passes over one filled level for every 20 anions, which in oxides usually puts it 0.2 to 0.7 eV under the highest, and with nitrogen can put it further. Its conduction edge passes over up to as many empty levels that are spread over fewer than ten atoms.", "run_times": ["r²SCAN and HSE06 on the channel's crystal (8 atoms): 8 s on 16 vCPUs (Intel Xeon).", "melt, quench and vibrations of the glass with PET-MAD, 6 runs (125 atoms): 1,809 to 3,033 s each on 4 vCPUs (AMD EPYC, Intel Xeon).", "r²SCAN relaxation of the glass in the DFT code, 6 runs (125 atoms): 130 to 569 s each on 16 vCPUs (AMD EPYC).", "levels of the glass in the DFT code, once with HSE06 and twice with dielectric-dependent PBE0, 6 runs (125 atoms): 205 to 572 s each on 16 vCPUs (AMD EPYC, Intel Xeon).", "melt and quench of the insulator on the channel with PET-MAD, 10 runs (295 atoms): 1,167 to 4,394 s each on 16 vCPUs (AMD EPYC).", "r²SCAN relaxation of the stack in the DFT code, 10 runs (391 atoms): 156 to 462 s each on 16 vCPUs (AMD EPYC, Intel Xeon)."]}